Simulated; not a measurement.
{"formula": "C10H10LiNO3", "space_group": "C2", "property": "infrared spectrum", "method": {"name": "r²SCAN+rVV10, from the harmonic vibrations at Γ and the Born charges, with the response to a field in r²SCAN", "program": "dft", "known_error": "In our tests of r²SCAN on 200 measured infrared and Raman lines of 41 crystals, half of the frequencies were within 1.6% and nine in ten within 7%, soft ones worst, but no intensity was compared with a measurement."}, "notes": ["By symmetry, the optical modes are 74A + 73B, seen in both Raman and infrared spectra.", "Only a few kinds of bond are examined in naming a mode's motion, so it may also stretch others.", "The lines are at their harmonic, transverse frequencies. Stability away from Γ wasn't calculated. Intensities are areas, averaged over directions and for a mole of the formula as it's written. A relative one has the largest as 100. Brackets give the direction of the field that is absorbed. Only the main shares of the kinetic energy are given.", "Harmonic stretches of bonds to H lie several per cent above the real ones.", "The remaining notes are on the crystal's structure and ground state.", "The gap in r²SCAN+rVV10 is typically 20 to 30% too narrow, by our tests."], "caution": "Some of these results are doubtful; see the notes after them.", "values": {"infrared_active_lines": 147, "strongest_line_cm-1": 1636, "its_intensity_km_per_mol": 479, "total_intensity_km_per_mol": 6386, "highest_polar_longitudinal_frequency_cm-1": 3192, "lines": [{"frequency_cm-1": 36, "symmetry": "B (⊥ b)", "relative_intensity": 0, "raman_active": true, "kinetic_energy": "C 77%"}, {"frequency_cm-1": 51, "symmetry": "A (∥ b)", "relative_intensity": 0, "raman_active": true, "kinetic_energy": "C 63%, O 24%", "motion": "turns C₁₀H₁₀O₃N groups"}, {"frequency_cm-1": 63, "symmetry": "B (⊥ b)", "relative_intensity": 0, "raman_active": true, "kinetic_energy": "C 46%, O 38%"}, {"frequency_cm-1": 73, "symmetry": "A (∥ b)", "relative_intensity": 0, "raman_active": true, "kinetic_energy": "C 50%, O 35%"}, {"frequency_cm-1": 80, "symmetry": "B (⊥ b)", "relative_intensity": 0, "raman_active": true, "kinetic_energy": "C 56%, O 30%", "motion": "turns C₁₀H₁₀O₃N groups"}, {"frequency_cm-1": 80, "symmetry": "A (∥ b)", "relative_intensity": 0, "raman_active": true, "kinetic_energy": "C 49%, O 32%"}, {"frequency_cm-1": 95, "symmetry": "A (∥ b)", "relative_intensity": 0, "raman_active": true, "kinetic_energy": "C 50%, O 37%"}, {"frequency_cm-1": 109, "symmetry": "A (∥ b)", "relative_intensity": 0, "raman_active": true, "kinetic_energy": "C 61%, O 30%", "motion": "turns C₁₀H₁₀O₃N groups"}, {"frequency_cm-1": 115, "symmetry": "B (⊥ b)", "relative_intensity": 1, "raman_active": true, "kinetic_energy": "C 46%, O 37%", "motion": "bends C₁₀H₁₀O₃N groups"}, {"frequency_cm-1": 131, "symmetry": "A (∥ b)", "relative_intensity": 0, "raman_active": true, "kinetic_energy": "O 45%, C 41%", "motion": "bends C₁₀H₁₀O₃N groups"}, {"frequency_cm-1": 132, "symmetry": "B (⊥ b)", "relative_intensity": 2, "raman_active": true, "kinetic_energy": "O 56%, C 28%", "motion": "bends C₁₀H₁₀O₃N groups"}, {"frequency_cm-1": 146, "symmetry": "A (∥ b)", "relative_intensity": 0, "raman_active": true, "kinetic_energy": "C 47%, O 30%", "motion": "bends C₁₀H₁₀O₃N groups"}, {"frequency_cm-1": 148, "symmetry": "B (⊥ b)", "relative_intensity": 0, "raman_active": true, "kinetic_energy": "C 57%, O 23%", "motion": "bends C₁₀H₁₀O₃N groups"}, {"frequency_cm-1": 156, "symmetry": "B (⊥ b)", "relative_intensity": 2, "raman_active": true, "kinetic_energy": "C 41%, O 40%", "motion": "bends C₁₀H₁₀O₃N groups"}, {"frequency_cm-1": 164, "symmetry": "A (∥ b)", "relative_intensity": 0, "raman_active": true, "kinetic_energy": "C 45%, O 38%", "motion": "bends C₁₀H₁₀O₃N groups"}, {"frequency_cm-1": 173, "symmetry": "A (∥ b)", "relative_intensity": 0, "raman_active": true, "kinetic_energy": "C 62%, H 19%, O 16%"}, {"frequency_cm-1": 178, "symmetry": "B (⊥ b)", "relative_intensity": 0, "raman_active": true, "kinetic_energy": "C 42%, O 37%", "motion": "bends C₁₀H₁₀O₃N groups"}, {"frequency_cm-1": 190, "symmetry": "B (⊥ b)", "relative_intensity": 0, "raman_active": true, "kinetic_energy": "C 52%, O 27%", "motion": "bends C₁₀H₁₀O₃N groups"}, {"frequency_cm-1": 206, "symmetry": "A (∥ b)", "relative_intensity": 2, "raman_active": true, "kinetic_energy": "C 47%, O 27%", "motion": "bends C₁₀H₁₀O₃N groups"}, {"frequency_cm-1": 217, "symmetry": "A (∥ b)", "relative_intensity": 2, "raman_active": true, "kinetic_energy": "O 44%, C 34%, H 18%", "motion": "bends C₁₀H₁₀O₃N groups"}, {"frequency_cm-1": 228, "symmetry": "B (⊥ b)", "relative_intensity": 0, "raman_active": true, "kinetic_energy": "C 47%, O 33%, H 16%", "motion": "bends C₁₀H₁₀O₃N groups"}, {"frequency_cm-1": 249, "symmetry": "A (∥ b)", "relative_intensity": 4, "raman_active": true, "kinetic_energy": "C 35%, H 31%, O 23%", "motion": "bends C₁₀H₁₀O₃N groups"}, {"frequency_cm-1": 263, "symmetry": "B (⊥ b)", "relative_intensity": 6, "raman_active": true, "kinetic_energy": "H 39%, C 31%, O 27%", "motion": "bends C₁₀H₁₀O₃N groups"}, {"frequency_cm-1": 270, "symmetry": "B (⊥ b)", "relative_intensity": 0, "raman_active": true, "kinetic_energy": "C 54%, H 19%", "motion": "bends C₁₀H₁₀O₃N groups"}, {"frequency_cm-1": 278, "symmetry": "A (∥ b)", "relative_intensity": 0, "raman_active": true, "kinetic_energy": "C 54%, H 19%", "motion": "bends C₁₀H₁₀O₃N groups"}, {"frequency_cm-1": 285, "symmetry": "B (⊥ b)", "relative_intensity": 1, "raman_active": true, "kinetic_energy": "H 53%, C 30%", "motion": "bends C₁₀H₁₀O₃N groups"}, {"frequency_cm-1": 288, "symmetry": "A (∥ b)", "relative_intensity": 0, "raman_active": true, "kinetic_energy": "H 62%, C 23%", "motion": "bends C₁₀H₁₀O₃N groups"}, {"frequency_cm-1": 323, "symmetry": "B (⊥ b)", "relative_intensity": 2, "raman_active": true, "kinetic_energy": "C 31%, O 26%, H 20%", "motion": "bends C₁₀H₁₀O₃N groups"}, {"frequency_cm-1": 329, "symmetry": "A (∥ b)", "relative_intensity": 2, "raman_active": true, "kinetic_energy": "C 30%, O 26%, H 20%", "motion": "bends C₁₀H₁₀O₃N groups"}, {"frequency_cm-1": 361, "symmetry": "B (⊥ b)", "relative_intensity": 0, "raman_active": true, "kinetic_energy": "C 61%, H 24%", "motion": "bends C₁₀H₁₀O₃N groups"}, {"frequency_cm-1": 363, "symmetry": "A (∥ b)", "relative_intensity": 0, "raman_active": true, "kinetic_energy": "C 34%, Li 28%, O 23%", "motion": "bends C₁₀H₁₀O₃N groups"}, {"frequency_cm-1": 370, "symmetry": "A (∥ b)", "relative_intensity": 0, "raman_active": true, "kinetic_energy": "C 49%, H 24%, O 18%", "motion": "bends C₁₀H₁₀O₃N groups"}, {"frequency_cm-1": 371, "symmetry": "B (⊥ b)", "relative_intensity": 3, "raman_active": true, "kinetic_energy": "O 34%, N 19%, Li 18%", "motion": "bends C₁₀H₁₀O₃N groups"}, {"frequency_cm-1": 420, "symmetry": "A (∥ b)", "relative_intensity": 14, "raman_active": true, "kinetic_energy": "Li 69%"}, {"frequency_cm-1": 438, "symmetry": "A (∥ b)", "relative_intensity": 13, "raman_active": true, "kinetic_energy": "Li 67%"}, {"frequency_cm-1": 447, "symmetry": "B (⊥ b)", "relative_intensity": 10, "raman_active": true, "kinetic_energy": "Li 56%, C 22%"}, {"frequency_cm-1": 451, "symmetry": "B (⊥ b)", "relative_intensity": 27, "raman_active": true, "kinetic_energy": "Li 51%, C 23%, O 19%"}, {"frequency_cm-1": 453, "symmetry": "A (∥ b)", "relative_intensity": 0, "raman_active": true, "kinetic_energy": "C 44%, Li 31%, H 17%", "motion": "bends C₁₀H₁₀O₃N groups"}, {"frequency_cm-1": 462, "symmetry": "B (⊥ b)", "relative_intensity": 3, "raman_active": true, "kinetic_energy": "C 54%, Li 21%, H 19%", "motion": "bends C₁₀H₁₀O₃N groups"}, {"frequency_cm-1": 481, "symmetry": "A (∥ b)", "relative_intensity": 5, "raman_active": true, "kinetic_energy": "C 46%, Li 23%", "motion": "bends C₁₀H₁₀O₃N groups"}, {"frequency_cm-1": 485, "symmetry": "B (⊥ b)", "relative_intensity": 5, "raman_active": true, "kinetic_energy": "C 36%, Li 26%, O 17%", "motion": "bends C₁₀H₁₀O₃N groups"}, {"frequency_cm-1": 491, "symmetry": "A (∥ b)", "relative_intensity": 6, "raman_active": true, "kinetic_energy": "C 32%, O 24%, Li 20%", "motion": "bends C₁₀H₁₀O₃N groups"}, {"frequency_cm-1": 506, "symmetry": "B (⊥ b)", "relative_intensity": 15, "raman_active": true, "kinetic_energy": "O 37%, C 31%, Li 25%", "motion": "bends C₁₀H₁₀O₃N groups"}, {"frequency_cm-1": 510, "symmetry": "A (∥ b)", "relative_intensity": 1, "raman_active": true, "kinetic_energy": "C 40%, O 37%", "motion": "bends C₁₀H₁₀O₃N groups"}, {"frequency_cm-1": 523, "symmetry": "B (⊥ b)", "relative_intensity": 50, "raman_active": true, "kinetic_energy": "Li 46%, C 22%, O 17%"}, {"frequency_cm-1": 549, "symmetry": "B (⊥ b)", "relative_intensity": 0, "raman_active": true, "kinetic_energy": "C 65%, H 28%", "motion": "bends C₁₀H₁₀O₃N groups"}, {"frequency_cm-1": 552, "symmetry": "A (∥ b)", "relative_intensity": 0, "raman_active": true, "kinetic_energy": "C 65%, H 28%", "motion": "bends C₁₀H₁₀O₃N groups"}, {"frequency_cm-1": 570, "symmetry": "A (∥ b)", "relative_intensity": 0, "raman_active": true, "kinetic_energy": "C 50%, O 26%", "motion": "bends C₁₀H₁₀O₃N groups"}, {"frequency_cm-1": 571, "symmetry": "B (⊥ b)", "relative_intensity": 22, "raman_active": true, "kinetic_energy": "C 48%, O 25%", "motion": "bends C₁₀H₁₀O₃N groups"}, {"frequency_cm-1": 583, "symmetry": "B (⊥ b)", "relative_intensity": 6, "raman_active": true, "kinetic_energy": "C 68%, O 18%", "motion": "bends C₁₀H₁₀O₃N groups"}, {"frequency_cm-1": 585, "symmetry": "A (∥ b)", "relative_intensity": 3, "raman_active": true, "kinetic_energy": "C 70%, O 17%", "motion": "bends C₁₀H₁₀O₃N groups"}, {"frequency_cm-1": 654, "symmetry": "A (∥ b)", "relative_intensity": 1, "raman_active": true, "kinetic_energy": "C 60%, O 16%", "motion": "bends C₁₀H₁₀O₃N groups"}, {"frequency_cm-1": 655, "symmetry": "B (⊥ b)", "relative_intensity": 0, "raman_active": true, "kinetic_energy": "C 59%, O 20%", "motion": "bends C₁₀H₁₀O₃N groups"}, {"frequency_cm-1": 664, "symmetry": "B (⊥ b)", "relative_intensity": 4, "raman_active": true, "kinetic_energy": "C 56%, O 25%", "motion": "bends C₁₀H₁₀O₃N groups"}, {"frequency_cm-1": 665, "symmetry": "A (∥ b)", "relative_intensity": 12, "raman_active": true, "kinetic_energy": "C 52%, O 29%", "motion": "bends C₁₀H₁₀O₃N groups"}, {"frequency_cm-1": 750, "symmetry": "B (⊥ b)", "relative_intensity": 19, "raman_active": true, "kinetic_energy": "H 54%, C 41%", "motion": "bends C₁₀H₁₀O₃N groups"}, {"frequency_cm-1": 752, "symmetry": "A (∥ b)", "relative_intensity": 7, "raman_active": true, "kinetic_energy": "C 48%, H 47%", "motion": "bends C₁₀H₁₀O₃N groups"}, {"frequency_cm-1": 766, "symmetry": "B (⊥ b)", "relative_intensity": 7, "raman_active": true, "kinetic_energy": "H 46%, C 45%", "motion": "bends C₁₀H₁₀O₃N groups"}, {"frequency_cm-1": 767, "symmetry": "A (∥ b)", "relative_intensity": 3, "raman_active": true, "kinetic_energy": "C 51%, H 35%", "motion": "bends C₁₀H₁₀O₃N groups"}, {"frequency_cm-1": 773, "symmetry": "B (⊥ b)", "relative_intensity": 3, "raman_active": true, "kinetic_energy": "C 68%, H 24%", "motion": "bends C₁₀H₁₀O₃N groups"}, {"frequency_cm-1": 776, "symmetry": "A (∥ b)", "relative_intensity": 4, "raman_active": true, "kinetic_energy": "C 57%, H 39%", "motion": "bends C₁₀H₁₀O₃N groups"}, {"frequency_cm-1": 793, "symmetry": "B (⊥ b)", "relative_intensity": 3, "raman_active": true, "kinetic_energy": "C 66%, O 17%, H 15%", "motion": "stretches C–C symmetrically"}, {"frequency_cm-1": 793, "symmetry": "A (∥ b)", "relative_intensity": 0, "raman_active": true, "kinetic_energy": "C 66%, O 17%, H 15%", "motion": "stretches C–C symmetrically"}, {"frequency_cm-1": 857, "symmetry": "A (∥ b)", "relative_intensity": 4, "raman_active": true, "kinetic_energy": "C 39%, O 32%, H 23%"}, {"frequency_cm-1": 860, "symmetry": "B (⊥ b)", "relative_intensity": 6, "raman_active": true, "kinetic_energy": "C 39%, O 30%, H 24%"}, {"frequency_cm-1": 873, "symmetry": "A (∥ b)", "relative_intensity": 0, "raman_active": true, "kinetic_energy": "H 59%, C 38%", "motion": "bends C₁₀H₁₀O₃N groups"}, {"frequency_cm-1": 873, "symmetry": "B (⊥ b)", "relative_intensity": 2, "raman_active": true, "kinetic_energy": "H 55%, C 41%", "motion": "bends C₁₀H₁₀O₃N groups"}, {"frequency_cm-1": 897, "symmetry": "A (∥ b)", "relative_intensity": 9, "raman_active": true, "kinetic_energy": "H 58%, C 30%", "motion": "bends C₁₀H₁₀O₃N groups"}, {"frequency_cm-1": 898, "symmetry": "B (⊥ b)", "relative_intensity": 3, "raman_active": true, "kinetic_energy": "H 58%, C 30%", "motion": "bends C₁₀H₁₀O₃N groups"}, {"frequency_cm-1": 915, "symmetry": "B (⊥ b)", "relative_intensity": 5, "raman_active": true, "kinetic_energy": "C 76%, H 15%", "motion": "bends C₁₀H₁₀O₃N groups"}, {"frequency_cm-1": 915, "symmetry": "A (∥ b)", "relative_intensity": 0, "raman_active": true, "kinetic_energy": "C 77%", "motion": "bends C₁₀H₁₀O₃N groups"}, {"frequency_cm-1": 921, "symmetry": "B (⊥ b)", "relative_intensity": 7, "raman_active": true, "kinetic_energy": "C 41%, H 32%"}, {"frequency_cm-1": 922, "symmetry": "A (∥ b)", "relative_intensity": 0, "raman_active": true, "kinetic_energy": "C 39%, H 33%, N 15%"}, {"frequency_cm-1": 956, "symmetry": "A (∥ b)", "relative_intensity": 0, "raman_active": true, "kinetic_energy": "H 74%, C 26%", "motion": "bends C₁₀H₁₀O₃N groups"}, {"frequency_cm-1": 960, "symmetry": "B (⊥ b)", "relative_intensity": 3, "raman_active": true, "kinetic_energy": "H 76%, C 23%", "motion": "bends C₁₀H₁₀O₃N groups"}, {"frequency_cm-1": 992, "symmetry": "B (⊥ b)", "relative_intensity": 0, "raman_active": true, "kinetic_energy": "H 76%, C 24%", "motion": "bends C₁₀H₁₀O₃N groups"}, {"frequency_cm-1": 994, "symmetry": "A (∥ b)", "relative_intensity": 0, "raman_active": true, "kinetic_energy": "H 77%, C 23%", "motion": "bends C₁₀H₁₀O₃N groups"}, {"frequency_cm-1": 1026, "symmetry": "A (∥ b)", "relative_intensity": 7, "raman_active": true, "kinetic_energy": "H 82%, C 17%", "motion": "bends C₁₀H₁₀O₃N groups"}, {"frequency_cm-1": 1029, "symmetry": "B (⊥ b)", "relative_intensity": 10, "raman_active": true, "kinetic_energy": "H 77%, C 22%", "motion": "bends C₁₀H₁₀O₃N groups"}, {"frequency_cm-1": 1040, "symmetry": "A (∥ b)", "relative_intensity": 0, "raman_active": true, "kinetic_energy": "C 59%, H 40%", "motion": "stretches C–C"}, {"frequency_cm-1": 1042, "symmetry": "B (⊥ b)", "relative_intensity": 3, "raman_active": true, "kinetic_energy": "C 55%, H 44%", "motion": "stretches C–C"}, {"frequency_cm-1": 1053, "symmetry": "B (⊥ b)", "relative_intensity": 5, "raman_active": true, "kinetic_energy": "H 56%, C 36%", "motion": "bends C₁₀H₁₀O₃N groups"}, {"frequency_cm-1": 1058, "symmetry": "A (∥ b)", "relative_intensity": 2, "raman_active": true, "kinetic_energy": "H 56%, C 38%", "motion": "bends C₁₀H₁₀O₃N groups"}, {"frequency_cm-1": 1108, "symmetry": "A (∥ b)", "relative_intensity": 0, "raman_active": true, "kinetic_energy": "H 54%, C 42%", "motion": "bends C₁₀H₁₀O₃N groups"}, {"frequency_cm-1": 1109, "symmetry": "B (⊥ b)", "relative_intensity": 1, "raman_active": true, "kinetic_energy": "H 54%, C 42%", "motion": "bends C₁₀H₁₀O₃N groups"}, {"frequency_cm-1": 1133, "symmetry": "A (∥ b)", "relative_intensity": 2, "raman_active": true, "kinetic_energy": "C 55%, H 40%"}, {"frequency_cm-1": 1135, "symmetry": "B (⊥ b)", "relative_intensity": 4, "raman_active": true, "kinetic_energy": "C 57%, H 37%"}, {"frequency_cm-1": 1151, "symmetry": "A (∥ b)", "relative_intensity": 7, "raman_active": true, "kinetic_energy": "C 51%, H 44%"}, {"frequency_cm-1": 1153, "symmetry": "B (⊥ b)", "relative_intensity": 2, "raman_active": true, "kinetic_energy": "C 49%, H 47%", "motion": "bends C₁₀H₁₀O₃N groups"}, {"frequency_cm-1": 1165, "symmetry": "B (⊥ b)", "relative_intensity": 5, "raman_active": true, "kinetic_energy": "H 90%", "motion": "bends C₁₀H₁₀O₃N groups"}, {"frequency_cm-1": 1176, "symmetry": "A (∥ b)", "relative_intensity": 17, "raman_active": true, "kinetic_energy": "H 89%", "motion": "bends C₁₀H₁₀O₃N groups"}, {"frequency_cm-1": 1231, "symmetry": "B (⊥ b)", "relative_intensity": 10, "raman_active": true, "kinetic_energy": "C 53%, H 45%"}, {"frequency_cm-1": 1232, "symmetry": "A (∥ b)", "relative_intensity": 8, "raman_active": true, "kinetic_energy": "C 52%, H 46%"}, {"frequency_cm-1": 1253, "symmetry": "B (⊥ b)", "relative_intensity": 48, "raman_active": true, "kinetic_energy": "H 71%, C 28%", "motion": "bends C₁₀H₁₀O₃N groups"}, {"frequency_cm-1": 1256, "symmetry": "A (∥ b)", "relative_intensity": 20, "raman_active": true, "kinetic_energy": "H 68%, C 31%", "motion": "bends C₁₀H₁₀O₃N groups"}, {"frequency_cm-1": 1276, "symmetry": "B (⊥ b)", "relative_intensity": 7, "raman_active": true, "kinetic_energy": "H 64%, C 30%", "motion": "bends C₁₀H₁₀O₃N groups"}, {"frequency_cm-1": 1280, "symmetry": "A (∥ b)", "relative_intensity": 8, "raman_active": true, "kinetic_energy": "H 68%, C 28%", "motion": "bends C₁₀H₁₀O₃N groups"}, {"frequency_cm-1": 1312, "symmetry": "B (⊥ b)", "relative_intensity": 24, "raman_active": true, "kinetic_energy": "H 65%, C 31%", "motion": "bends C₁₀H₁₀O₃N groups"}, {"frequency_cm-1": 1316, "symmetry": "A (∥ b)", "relative_intensity": 3, "raman_active": true, "kinetic_energy": "H 65%, C 31%", "motion": "bends C₁₀H₁₀O₃N groups"}, {"frequency_cm-1": 1336, "symmetry": "B (⊥ b)", "relative_intensity": 28, "raman_active": true, "kinetic_energy": "H 53%, C 34%", "motion": "bends C₁₀H₁₀O₃N groups"}, {"frequency_cm-1": 1341, "symmetry": "A (∥ b)", "relative_intensity": 0, "raman_active": true, "kinetic_energy": "H 55%, C 34%", "motion": "bends C₁₀H₁₀O₃N groups"}, {"frequency_cm-1": 1374, "symmetry": "B (⊥ b)", "relative_intensity": 14, "raman_active": true, "kinetic_energy": "H 53%, C 41%", "motion": "bends C₁₀H₁₀O₃N groups"}, {"frequency_cm-1": 1375, "symmetry": "A (∥ b)", "relative_intensity": 0, "raman_active": true, "kinetic_energy": "H 58%, C 36%", "motion": "bends C₁₀H₁₀O₃N groups"}, {"frequency_cm-1": 1379, "symmetry": "A (∥ b)", "relative_intensity": 0, "raman_active": true, "kinetic_energy": "C 75%, H 21%", "motion": "stretches C–C antisymmetrically"}, {"frequency_cm-1": 1380, "symmetry": "B (⊥ b)", "relative_intensity": 4, "raman_active": true, "kinetic_energy": "C 70%, H 25%", "motion": "stretches C–C antisymmetrically"}, {"frequency_cm-1": 1396, "symmetry": "A (∥ b)", "relative_intensity": 0, "raman_active": true, "kinetic_energy": "H 45%, C 42%"}, {"frequency_cm-1": 1396, "symmetry": "B (⊥ b)", "relative_intensity": 5, "raman_active": true, "kinetic_energy": "C 44%, H 43%"}, {"frequency_cm-1": 1415, "symmetry": "B (⊥ b)", "relative_intensity": 88, "raman_active": true, "kinetic_energy": "C 44%, O 28%, H 27%", "motion": "stretches C–O symmetrically"}, {"frequency_cm-1": 1419, "symmetry": "A (∥ b)", "relative_intensity": 0, "raman_active": true, "kinetic_energy": "H 46%, C 38%"}, {"frequency_cm-1": 1420, "symmetry": "B (⊥ b)", "relative_intensity": 6, "raman_active": true, "kinetic_energy": "H 41%, C 40%, N 17%"}, {"frequency_cm-1": 1424, "symmetry": "A (∥ b)", "relative_intensity": 0, "raman_active": true, "kinetic_energy": "C 48%, O 29%, H 20%", "motion": "stretches C–O symmetrically"}, {"frequency_cm-1": 1475, "symmetry": "A (∥ b)", "relative_intensity": 5, "raman_active": true, "kinetic_energy": "H 88%", "motion": "bends C₁₀H₁₀O₃N groups"}, {"frequency_cm-1": 1477, "symmetry": "B (⊥ b)", "relative_intensity": 10, "raman_active": true, "kinetic_energy": "H 92%", "motion": "bends C₁₀H₁₀O₃N groups"}, {"frequency_cm-1": 1490, "symmetry": "A (∥ b)", "relative_intensity": 6, "raman_active": true, "kinetic_energy": "H 93%", "motion": "bends C₁₀H₁₀O₃N groups"}, {"frequency_cm-1": 1491, "symmetry": "B (⊥ b)", "relative_intensity": 0, "raman_active": true, "kinetic_energy": "H 94%", "motion": "bends C₁₀H₁₀O₃N groups"}, {"frequency_cm-1": 1495, "symmetry": "A (∥ b)", "relative_intensity": 12, "raman_active": true, "kinetic_energy": "C 60%, H 38%", "motion": "stretches C–C"}, {"frequency_cm-1": 1495, "symmetry": "B (⊥ b)", "relative_intensity": 2, "raman_active": true, "kinetic_energy": "C 62%, H 35%", "motion": "stretches C–C"}, {"frequency_cm-1": 1542, "symmetry": "B (⊥ b)", "relative_intensity": 34, "raman_active": true, "kinetic_energy": "C 72%, H 18%"}, {"frequency_cm-1": 1546, "symmetry": "B (⊥ b)", "relative_intensity": 37, "raman_active": true, "kinetic_energy": "C 73%, H 22%", "motion": "stretches C–C"}, {"frequency_cm-1": 1547, "symmetry": "A (∥ b)", "relative_intensity": 5, "raman_active": true, "kinetic_energy": "C 66%, H 22%"}, {"frequency_cm-1": 1551, "symmetry": "A (∥ b)", "relative_intensity": 79, "raman_active": true, "kinetic_energy": "C 77%, H 20%", "motion": "stretches C–C"}, {"frequency_cm-1": 1636, "symmetry": "A (∥ b)", "relative_intensity": 100, "raman_active": true, "kinetic_energy": "C 74%, O 20%", "motion": "stretches C–O antisymmetrically"}, {"frequency_cm-1": 1637, "symmetry": "B (⊥ b)", "relative_intensity": 18, "raman_active": true, "kinetic_energy": "C 84%", "motion": "stretches C–C"}, {"frequency_cm-1": 1641, "symmetry": "B (⊥ b)", "relative_intensity": 55, "raman_active": true, "kinetic_energy": "C 72%, O 23%", "motion": "stretches C–O antisymmetrically"}, {"frequency_cm-1": 1645, "symmetry": "A (∥ b)", "relative_intensity": 53, "raman_active": true, "kinetic_energy": "C 80%"}, {"frequency_cm-1": 1672, "symmetry": "B (⊥ b)", "relative_intensity": 97, "raman_active": true, "kinetic_energy": "C 52%, N 30%, H 18%", "motion": "stretches C–N antisymmetrically"}, {"frequency_cm-1": 1676, "symmetry": "A (∥ b)", "relative_intensity": 57, "raman_active": true, "kinetic_energy": "C 54%, N 28%, H 17%", "motion": "stretches C–N antisymmetrically"}, {"frequency_cm-1": 3013, "symmetry": "B (⊥ b)", "relative_intensity": 1, "raman_active": true, "kinetic_energy": "H 93%", "motion": "stretches C–H"}, {"frequency_cm-1": 3014, "symmetry": "A (∥ b)", "relative_intensity": 0, "raman_active": true, "kinetic_energy": "H 93%", "motion": "stretches C–H"}, {"frequency_cm-1": 3031, "symmetry": "B (⊥ b)", "relative_intensity": 8, "raman_active": true, "kinetic_energy": "H 97%", "motion": "stretches C–H symmetrically"}, {"frequency_cm-1": 3031, "symmetry": "A (∥ b)", "relative_intensity": 0, "raman_active": true, "kinetic_energy": "H 96%", "motion": "stretches C–H symmetrically"}, {"frequency_cm-1": 3100, "symmetry": "B (⊥ b)", "relative_intensity": 0, "raman_active": true, "kinetic_energy": "H 91%", "motion": "stretches C–H antisymmetrically"}, {"frequency_cm-1": 3100, "symmetry": "A (∥ b)", "relative_intensity": 1, "raman_active": true, "kinetic_energy": "H 91%", "motion": "stretches C–H antisymmetrically"}, {"frequency_cm-1": 3128, "symmetry": "A (∥ b)", "relative_intensity": 0, "raman_active": true, "kinetic_energy": "H 92%", "motion": "stretches C–H"}, {"frequency_cm-1": 3128, "symmetry": "B (⊥ b)", "relative_intensity": 0, "raman_active": true, "kinetic_energy": "H 92%", "motion": "stretches C–H"}, {"frequency_cm-1": 3130, "symmetry": "A (∥ b)", "relative_intensity": 3, "raman_active": true, "kinetic_energy": "H 92%", "motion": "stretches C–H"}, {"frequency_cm-1": 3130, "symmetry": "B (⊥ b)", "relative_intensity": 4, "raman_active": true, "kinetic_energy": "H 92%", "motion": "stretches C–H"}, {"frequency_cm-1": 3150, "symmetry": "B (⊥ b)", "relative_intensity": 25, "raman_active": true, "kinetic_energy": "H 92%"}, {"frequency_cm-1": 3151, "symmetry": "A (∥ b)", "relative_intensity": 25, "raman_active": true, "kinetic_energy": "H 92%"}, {"frequency_cm-1": 3162, "symmetry": "A (∥ b)", "relative_intensity": 0, "raman_active": true, "kinetic_energy": "H 91%", "motion": "stretches C–H antisymmetrically"}, {"frequency_cm-1": 3162, "symmetry": "B (⊥ b)", "relative_intensity": 0, "raman_active": true, "kinetic_energy": "H 91%", "motion": "stretches C–H antisymmetrically"}, {"frequency_cm-1": 3169, "symmetry": "A (∥ b)", "relative_intensity": 2, "raman_active": true, "kinetic_energy": "H 92%", "motion": "stretches C–H"}, {"frequency_cm-1": 3169, "symmetry": "B (⊥ b)", "relative_intensity": 0, "raman_active": true, "kinetic_energy": "H 92%", "motion": "stretches C–H"}, {"frequency_cm-1": 3184, "symmetry": "B (⊥ b)", "relative_intensity": 18, "raman_active": true, "kinetic_energy": "H 92%"}, {"frequency_cm-1": 3184, "symmetry": "A (∥ b)", "relative_intensity": 9, "raman_active": true, "kinetic_energy": "H 92%"}, {"frequency_cm-1": 3191, "symmetry": "B (⊥ b)", "relative_intensity": 2, "raman_active": true, "kinetic_energy": "H 92%", "motion": "stretches C–H"}, {"frequency_cm-1": 3192, "symmetry": "A (∥ b)", "relative_intensity": 0, "raman_active": true, "kinetic_energy": "H 92%", "motion": "stretches C–H"}]}, "structure": {"cell": {"a": 14.362, "b": 5.045, "c": 13.557, "beta": 112.73}, "sites": [["Li", "4c", 0.1913, 0.0058, 0.01], ["C", "4c", 0.0045, 0.2224, 0.7492], ["C", "4c", 0.0043, 0.3752, 0.1583], ["C", "4c", 0.0959, 0.5121, 0.9105], ["C", "4c", 0.127, 0.7083, 0.626], ["C", "4c", 0.1297, 0.524, 0.549], ["C", "4c", 0.154, 0.6041, 0.2873], ["C", "4c", 0.1943, 0.6949, 0.7305], ["C", "4c", 0.2018, 0.3278, 0.5792], ["C", "4c", 0.2271, 0.8093, 0.3145], ["C", "4c", 0.2297, 0.9953, 0.2347], ["O", "4c", 0.0952, 0.7571, 0.9217], ["O", "4c", 0.166, 0.9824, 0.138], ["O", "4c", 0.1716, 0.3619, 0.9506], ["N", "4c", 0.0844, 0.5733, 0.1921], ["H", "4c", 0.0219, 0.2341, 0.1064], ["H", "4c", 0.0239, 0.3532, 0.6958], ["H", "4c", 0.0637, 0.0756, 0.7824], ["H", "4c", 0.0652, 0.1162, 0.2963], ["H", "4c", 0.0709, 0.8655, 0.6022], ["H", "4c", 0.075, 0.5366, 0.4675], ["H", "4c", 0.0871, 0.7145, 0.1378], ["H", "4c", 0.1556, 0.4659, 0.3493], ["H", "4c", 0.1926, 0.8372, 0.7898], ["H", "4c", 0.2055, 0.1828, 0.5214]], "relaxed_in": "r²SCAN+rVV10", "starting_structure": "a measured one from the Crystallography Open Database"}, "ground_state": {"method": "r²SCAN+rVV10", "program": "dft", "energy_above_hull_meV_per_atom": 158, "magnetic_order": "none"}, "notes_on_the_results": {"notes": ["The second strongest line, at 1672 cm⁻¹, is 97% as strong as the strongest, so a small error could make them change places.", "The Born charges, as means over directions and each element's atoms, are 1.23 for Li, 0.28 for C, −1.41 for O, −0.77 for N and 0.10 for H. A line's dipole needn't follow from the mean Born charges, since their principal values run from −1.89 to 2.86 for C, from −2.78 to −0.70 for O, from −1.63 to −0.28 for N and from −0.17 to 0.61 for H.", "The lowest vibration at Γ, at 36 cm⁻¹, is too near zero to tell whether the crystal would distort.", "The remaining notes are on the crystal's structure and ground state.", "Its volume ends 5% smaller than in the measured structure from which it began. The calculation leaves out thermal and zero-point expansion."]}, "run_times": {"this_property": ["r²SCAN+rVV10 finite-difference Γ-point phonons with their ground state (50 atoms, 36 k-points): 24 min on 16 vCPUs (Intel Xeon).", "r²SCAN DFPT permittivity and Born charges with their ground state (50 atoms, 36 k-points, further k-points of its own for the field's response): 29 s on 16 vCPUs (Intel Xeon).", "Together these used 6.4 vCPU-hours."]}}